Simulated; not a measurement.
{"material": "Y3Au2", "space_group": "P4/mbm (127)", "method": "Plane-wave PAW DFT in our DFT code, on a perfect, fully ordered crystal, which may really be disordered, or stable only at another pressure or temperature. The main method, r²SCAN, relaxed it at 0 K within its space group, and searched its primitive cell for a lower electronic or magnetic state. Its Fermi surface is in r²SCAN, PBEsol, LAK (the meta-GGA of Lebeda, Aschebrock and Kümmel), HSE06 and r²SCAN with spin–orbit coupling, all from that structure and any moments, with no further search. Spin–orbit coupling is left out unless it's named. The interpolated bands were cut into sheets at a row of energies, for a thermal mean at 295 K, and Chambers's formula was summed over the electrons' semiclassical orbits on them, without magnetic breakdown. Except in any section on phonons, the scattering isn't calculated. Every state is assumed to have either the same mean free path λ or the same relaxation time, whose size then cancels from the weak-field Hall coefficient. In LAK, HSE06 and r²SCAN with spin–orbit coupling the sheets are the program's coarser ones, since the run with the usual ones failed. The Hall tensors for assumed scattering in LAK, HSE06 and r²SCAN with spin–orbit coupling, at 295 K, and any bands' parts of them, come instead from further runs, in which our own code summed the weak-field limit of Chambers's formula over the sheets' triangles, with no orbits. Those sheets were cut at the usual accuracy, though in LAK, HSE06 and r²SCAN with spin–orbit coupling without the program's optional refinement.", "definitions": "The Hall tensor R is that of E = (R B) × J, and is negative for electrons. Its mean is a third of its trace. The Hall density is 1/|eR|, from that mean, and counts the carriers only for a single round pocket. ρλ is the resistivity times an equal path, and its mean is that of the mean conductivity. The Hall mobility is the size of the mean R over the mean resistivity, so in an anisotropic metal it mixes directions. It's left out where the anisotropy is extreme, or puts it above the mobility for every choice of axes. The ballistic conductance is per area of the named plane. x lies along a, y in the plane of a and b, and z at right angles to both.", "tests": "Our tests, as shares of a Hall tensor's largest component (or of 0.5e-10 m³/C, if that is more), for assumed scattering: in the main method, finer meshes and sheets moved about 4,000 metals' tensors at 0 K by a median 0.3%, about one in 100 by over 10%, and the worst by 56%. Our own sum over the triangles stands in for the orbits where the usual sheets failed, where ρλ differs over tenfold between directions, or where the tensors at 0 and 295 K lie very far apart. In PBEsol, VASP with BoltzTraP2 repeated 131 cells of up to 8 atoms within a median 2.5% for equal paths and 5% for equal times, though a tenth were over about 20% off, and the worst 73%. The finer settings moved the mean transverse magnetoresistance at 100 T nm by a median 0.3% of itself and up to 20%, where it's over 0.001%. HSE06's k-mesh is twice as coarse as the others', and neither it nor the phonons' meshes were tested.", "lab_check": "Our Hall coefficients missed their lab check, which was fixed beforehand for equal paths. In 15 nonmagnetic compounds at room temperature, two of them silicides and none an aluminide, the main method's differed from the measured ones by a median 59%, with one sign wrong, and 5 of 14 elements' signs were wrong too. For equal times the compounds' differed by 57%, with no sign wrong. With the phonons' own scattering they differed by 39%, with no sign wrong, in the 14 that gave a value. Most of the measurements are of films or were read off figures, and three doubtful ones were left out. Other studies of three of our worst misses, which we looked for only afterwards, differ from those used by up to tenfold and lie nearer to ours, so these figures may overstate our errors up to twofold.", "series": ["The Au–Y system: Hall coefficients"], "doubts": ["Some of these results are doubtful; see the notes after them."], "with_the_phonons'_scattering": "Its phonons weren't calculated, so its stability is unchecked too.", "Hall_coefficient_at_295_K_for_assumed_scattering_1e-10_m3_C": {"r²SCAN": {"equal_mean_free_paths": {"field along a": -3.88, "field along c": 14.6, "mean": 2.27}, "equal_relaxation_times": {"field along a": -5.7, "field along c": 13.6, "mean": 0.719}}, "PBEsol": {"equal_mean_free_paths": {"field along a": -4.01, "field along c": 14.6, "mean": 2.2}, "equal_relaxation_times": {"field along a": -5.01, "field along c": 14.1, "mean": 1.36}}, "LAK": {"equal_mean_free_paths": {"field along a": -3.98, "field along c": 14.6, "mean": 2.2}, "equal_relaxation_times": {"field along a": -4.99, "field along c": 12.6, "mean": 0.882}}, "HSE06": {"equal_mean_free_paths": {"field along a": -0.626, "field along c": 14.4, "mean": 4.39}, "equal_relaxation_times": {"field along a": -3.72, "field along c": 11.3, "mean": 1.28}}, "r²SCAN with spin–orbit coupling": {"equal_mean_free_paths": {"field along a": 2.69, "field along c": 19.6, "mean": 8.31}, "equal_relaxation_times": {"field along a": 0.276, "field along c": 26.3, "mean": 8.96}}}, "its_mean_for_equal_paths": {"sign": "All 5 methods with a value have it positive, though they share that assumption.", "range_across_methods_1e-10_m3_C": 6.11, "as_percent_of_their_mean_size": 160.0}, "from_that_mean": {"r²SCAN": {"sign": "as of holes", "Hall_density_1e22_per_cm3": 2.75, "Hall_density_per_atom": 0.696, "Hall_mobility_for_each_nm_of_path_cm2_V_s": 0.959}, "PBEsol": {"sign": "as of holes", "Hall_density_1e22_per_cm3": 2.83, "Hall_density_per_atom": 0.717, "Hall_mobility_for_each_nm_of_path_cm2_V_s": 1.0}, "LAK": {"sign": "as of holes", "Hall_density_1e22_per_cm3": 2.84, "Hall_density_per_atom": 0.717, "Hall_mobility_for_each_nm_of_path_cm2_V_s": 0.907}, "HSE06": {"sign": "as of holes", "Hall_density_1e22_per_cm3": 1.42, "Hall_density_per_atom": 0.359, "Hall_mobility_for_each_nm_of_path_cm2_V_s": 1.73}, "r²SCAN with spin–orbit coupling": {"sign": "as of holes", "Hall_density_1e22_per_cm3": 0.751, "Hall_density_per_atom": 0.19, "Hall_mobility_for_each_nm_of_path_cm2_V_s": 2.28}}, "by_band_in_r²SCAN_for_equal_paths": {"about": "The bands near the Fermi level, upwards in energy, but for those with next to no part. Two that a screw axis sticks together on a face of the zone count as one.", "bands": [{"percent_of_the_conductivity": 16.0, "part_of_the_mean_Hall_coefficient_1e-10_m3_C": 4.87}, {"percent_of_the_conductivity": 70.0, "part_of_the_mean_Hall_coefficient_1e-10_m3_C": 2.0}, {"percent_of_the_conductivity": 14.0, "part_of_the_mean_Hall_coefficient_1e-10_m3_C": -4.61}]}, "magnetoresistance": {"about": "The rise of the resistivity in a field, in % and to no finer than 0.001, for equal paths. It depends only on the field times the path. A mean is over fields and currents along x, y and z. These values have no lab check.", "transverse_mean": {"r²SCAN": {"100 T nm": 2.9, "1000 T nm": 61.0}, "PBEsol": {"100 T nm": 2.3, "1000 T nm": 57.0}, "LAK": {"100 T nm": 2.9, "1000 T nm": 56.0}, "HSE06": {"100 T nm": 3.7, "1000 T nm": 70.0}, "r²SCAN with spin–orbit coupling": {"100 T nm": 3.3, "1000 T nm": 110.0}}, "longitudinal_mean": {"r²SCAN": {"100 T nm": 1.4, "1000 T nm": 26.0}, "PBEsol": {"100 T nm": 1.1, "1000 T nm": 22.0}, "LAK": {"100 T nm": 1.4, "1000 T nm": 25.0}, "HSE06": {"100 T nm": 1.8, "1000 T nm": 36.0}, "r²SCAN with spin–orbit coupling": {"100 T nm": 1.3, "1000 T nm": 26.0}}, "in_r²SCAN_at_100_T_nm": {"field along x": {"current along x": 1.7, "current along y": 2.8, "current along z": 2.9}, "field along y": {"current along x": 2.8, "current along y": 1.7, "current along z": 2.9}, "field along z": {"current along x": 2.9, "current along y": 2.9, "current along z": 0.72}}}, "Fermi_surface": {"r²SCAN": {"rho_lambda_1e-16_ohm_m2": {"along a": 26.3, "along c": 19.7, "mean": 23.6}, "mean_speed_1e5_m_s": 2.22, "ballistic_conductance_1e15_S_m2": {"(001)": 0.344, "(100)": 0.296, "(110)": 0.279, "(101)": 0.344, "(111)": 0.338}}, "PBEsol": {"rho_lambda_1e-16_ohm_m2": {"along a": 24.7, "along c": 17.9, "mean": 21.9}, "mean_speed_1e5_m_s": 2.16, "ballistic_conductance_1e15_S_m2": {"(001)": 0.376, "(100)": 0.315, "(110)": 0.3, "(101)": 0.374, "(111)": 0.368}}, "LAK": {"rho_lambda_1e-16_ohm_m2": {"along a": 26.2, "along c": 21.1, "mean": 24.3}, "mean_speed_1e5_m_s": 2.1, "ballistic_conductance_1e15_S_m2": {"(001)": 0.327, "(100)": 0.293, "(110)": 0.28, "(101)": 0.328, "(111)": 0.324}}, "HSE06": {"rho_lambda_1e-16_ohm_m2": {"along a": 29.3, "along c": 20.0, "mean": 25.3}, "mean_speed_1e5_m_s": 2.44, "ballistic_conductance_1e15_S_m2": {"(001)": 0.337, "(100)": 0.271, "(110)": 0.257, "(101)": 0.331, "(111)": 0.322}}, "r²SCAN with spin–orbit coupling": {"rho_lambda_1e-16_ohm_m2": {"along a": 55.8, "along c": 21.6, "mean": 36.5}, "mean_speed_1e5_m_s": 1.66, "ballistic_conductance_1e15_S_m2": {"(001)": 0.283, "(100)": 0.158, "(110)": 0.151, "(101)": 0.267, "(111)": 0.253}}}, "at_0_K": {"Hall_coefficient_1e-10_m3_C": {"r²SCAN": {"equal_mean_free_paths": {"field along a": -4.59, "field along c": 19.1, "mean": 3.3}, "equal_relaxation_times": {"field along a": -6.98, "field along c": 15.2, "mean": 0.43}}}, "largest_change_of_a_component_with_finer_meshes_and_sheets_in_r²SCAN": {"equal_mean_free_paths": {"1e-10_m3_C": 0.041, "percent_of_the_largest_component": 0.2}, "equal_relaxation_times": {"1e-10_m3_C": 0.046, "percent_of_the_largest_component": 0.3}}}, "copper_calculated_likewise": {"Hall_coefficient_at_295_K_1e-10_m3_C": {"with_the_phonons'_scattering": {"r²SCAN": -0.399, "PBEsol": -0.389, "RPBE": -0.477}, "equal_mean_free_paths": {"r²SCAN": -0.357, "PBEsol": -0.358, "LAK": -0.35, "HSE06": -0.375}, "equal_relaxation_times": {"r²SCAN": -0.452, "PBEsol": -0.453, "LAK": -0.444, "HSE06": -0.472}}, "transverse_magnetoresistance_at_100_T_nm_percent": {"r²SCAN": 0.027, "PBEsol": 0.027, "LAK": 0.027, "HSE06": 0.028}}, "structure_in_r²SCAN": {"conventional_cell": {"lengths_A": [8.1209, 8.1209, 3.8333], "angles_deg": [90.0, 90.0, 90.0]}, "primitive_vectors_A": [[8.1209, 0.0, 0.0], [0.0, 8.1209, 0.0], [0.0, 0.0, 3.8333]], "fractional_sites": [["Y", 0.0, 0.0, 0.0], ["Y", 0.5, 0.5, 0.0], ["Y", 0.1614, 0.6614, 0.5], ["Y", 0.8386, 0.3386, 0.5], ["Y", 0.3386, 0.1614, 0.5], ["Y", 0.6614, 0.8386, 0.5], ["Au", 0.3657, 0.8657, 0.0], ["Au", 0.6343, 0.1343, 0.0], ["Au", 0.1343, 0.3657, 0.0], ["Au", 0.8657, 0.6343, 0.0]]}, "notes_on_the_results": {"doubts": ["In HSE06 the program warned of a possible lower state, with a gap or unpaired spins, though true metals can get that warning too. None was searched for.", "In r²SCAN its bands' parts of the mean Hall coefficient for equal paths nearly cancel, so unequal scattering could change even its sign."]}, "run_times": ["r²SCAN relaxation of the crystal, with a search for lower electronic states, in our DFT code (10 atoms): 148 s on 32 vCPUs (AMD EPYC).", "r²SCAN Fermi sheets at 295 K, with their orbits in a magnetic field, in our DFT code (10 atoms): 186 s on 16 vCPUs (Intel Xeon).", "r²SCAN Fermi sheets at 0 K, with their orbits in a magnetic field, in our DFT code, 2 runs (10 atoms): 51 to 88 s each on 16 vCPUs (Intel Xeon).", "PBEsol Fermi sheets at 295 K, with their orbits in a magnetic field, in our DFT code (10 atoms): 372 s on 16 vCPUs (Intel Xeon).", "LAK Fermi sheets at 295 K, with their orbits in a magnetic field, in our DFT code, in which at least one calculation stopped for want of memory: 85 s on 16 vCPUs (Intel Xeon).", "LAK Fermi sheets at 295 K, with their orbits in a magnetic field, in our DFT code (10 atoms): 56 s on 16 vCPUs (AMD EPYC 9755).", "HSE06 Fermi sheets at 295 K, with their orbits in a magnetic field, in our DFT code, in which at least one calculation stopped for want of memory: 78 s on 16 vCPUs (AMD EPYC).", "HSE06 Fermi sheets at 295 K, with their orbits in a magnetic field, in our DFT code (10 atoms): 37 s on 16 vCPUs (AMD EPYC).", "r²SCAN with spin–orbit coupling Fermi sheets at 295 K, with their orbits in a magnetic field, in our DFT code, in which at least one calculation stopped for want of memory: 130 s on 16 vCPUs (AMD EPYC).", "r²SCAN with spin–orbit coupling Fermi sheets at 295 K, with their orbits in a magnetic field, in our DFT code (10 atoms): 121 s on 16 vCPUs (Intel Xeon).", "LAK Fermi sheets at 295 K, for the sum over their triangles, in our DFT code (10 atoms): 75 s on 16 vCPUs (Intel Xeon).", "HSE06 Fermi sheets at 295 K, for the sum over their triangles, in our DFT code (10 atoms): 75 s on 16 vCPUs (Intel Xeon).", "r²SCAN with spin–orbit coupling Fermi sheets at 295 K, for the sum over their triangles, in our DFT code (10 atoms): 302 s on 16 vCPUs (Intel Xeon)."]}